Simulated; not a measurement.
{"formula": "CeTe3", "space_group": "Cmcm", "property": "sound speeds, the Debye temperature, and rough estimates of the thermal conductivity", "method": {"name": "Christoffel's equation for sound, starting from the crystal as relaxed in r²SCAN", "program": "VASP 6.6.1", "run_in": "r²SCAN", "by_quantity": ["Debye temperature, longitudinal speed of sound, transverse speed of sound: r²SCAN, from the elastic constants"], "in_general": "The elastic constants, from strained cells in the ground state's own method, give the speeds and the Debye temperature. Cahill's model gives the conductivity of a glass, and Slack's formula a rough one for the crystal, with no scattering calculated and the anharmonicity guessed from Poisson's ratio. In our test on 51 measured crystals, with r²SCAN's elastic constants, Slack's was typically off by a factor of 2.6, either way. The ground state's own program gives the stresses. Our own scripts fit the elastic constants to them, and apply the published formulas.", "caveats": ["r²SCAN has no long-range dispersion forces, so any speed that rests on contacts between neutral layers, chains or molecules is unsure.", "The ground state's runs didn't search the filling of the open d or f shell, so a state of lower energy, perhaps with a gap, may have been missed."]}, "notes": ["r²SCAN has no long-range dispersion forces, so any speed that rests on contacts between neutral layers, chains or molecules is unsure."], "caution": "Some of these results are doubtful; see the notes after them.", "structure": {"cell": {"a": 4.418, "b": 26.576, "c": 4.419}, "sites": [["Ce", "4c", 0, 0.1702, 0.25], ["Te", "4c", 0, 0.2951, 0.25], ["Te", "4c", 0, 0.5742, 0.25], ["Te", "4c", 0, 0.9258, 0.25]], "relaxed_in": "r²SCAN", "starting_structure": "a calculated one from the Materials Project"}, "values": {"longitudinal_sound_speed_of_a_polycrystal_in_km/s": 2.98, "shear_sound_speed_of_a_polycrystal_in_km/s": 1.69, "Debye_mean_of_the_sound_speeds_in_km/s": 1.73, "highest_sound_speed_in_any_direction_in_km/s": 4.28, "lowest_sound_speed_in_any_direction_in_km/s": 1.18, "acoustic_impedance_of_a_polycrystal_in_MRayl": 20.0, "Debye_temperature_from_the_elastic_constants_in_K": 162, "least_lattice_thermal_conductivity_at_300_K_by_Cahill's_model_in_W/(m_K)": 0.34, "lattice_thermal_conductivity_at_300_K_by_Slack's_formula_in_W/(m_K)": null}, "notes_on_the_results": {"notes": ["Sound, from the elastic constants by VASP's r²SCAN: in a polycrystal 2.98 km/s lengthwise and 1.69 in shear, from a bulk modulus of 33.9 GPa, a shear modulus of 19.2 GPa and a density of 6.69 g/cm³. Its acoustic impedance is 20.0 MRayl.", "The three waves' speeds in km/s are 3.78, 2.66 and 1.18 along a; 2.25, 1.19 and 1.18 along b; 3.78, 2.66 and 1.19 along c. Over all directions they range from 1.18 to 4.28.", "Debye temperature: 162 K, from a mean speed of 1.73 km/s, which is over the single crystal's directions and weights the slowest waves most.", "Cahill's model gives 0.34 W/(m K) at 300 K for the conductivity that its lattice would have as a glass, which is roughly the least that it could have.", "In r²SCAN it is a metal, whose electrons carry and scatter heat, so Slack's estimate is left out.", "A strain moves atoms by up to 0.11 Å, so a constant may depend on the strain's size."]}, "run_times": {"this_calculation": ["The learned potential PET-OMat, finite-difference Hessian to precondition DFT's relaxation, 7 runs (8 atoms): 11 to 12 s each on 4 vCPUs (AMD EPYC), summing to 78 s.", "VASP, r²SCAN relaxation in a fixed cell for the elastic constants, 7 runs (8 atoms, 15×15×15 k-mesh, spin-polarised): from 66 min (2 steps) to 9.7 h (4 steps) on 32 vCPUs, summing to 38 h.", "VASP, r²SCAN single point for the elastic constants (8 atoms, 15×15×15 k-mesh, spin-polarised): 64 min on 32 vCPUs (AMD EPYC).", "Together these used 1265 vCPU-hours."]}}